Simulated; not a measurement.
{"material": "P-3m1 Zr₅Te₆(11-20) on P2₁/m Nb₂Se₃(10-1)", "family": "joints between two conductors", "design": {"substrate": "Nb2Se3", "film": "Zr5Te6", "fit": 1}, "method": "One abrupt interface between two stoichiometric slabs in vacuum, at 0 K, with the film strained to the substrate. Indices are on the axes of each space group's standard setting. Each crystal was relaxed beforehand in r²SCAN+rVV10 in VASP. The learned potential PET-MAD ranked its faces and endings, and with D3 chose the arrangement, and but for magnetic metals and some other magnets set the film's thinning and inner displacements and each slab's far face, which DFT holds as they are. r²SCAN+rVV10 in our DFT code (PAW, 480 eV, dipole correction) relaxed up to 6 Å on each side of the interface, and the same atoms of each slab alone, for up to three pairs of endings. The values are those of the pair with the highest work of separation less the cost of its two cuts, which is the potential's less what the bare slabs gain in DFT.", "check_against_measurements": {"summary": "The works were compared with published values for 30 pairs. The 6 pairs of solid elements, whose values rest on estimated surface energies, were 0.27 J/m² off (root mean square), but the 24 of a metal on a carbide, nitride or boride, mostly measured as liquid drops and then raised by 28% (the median by which the solid metals' calculated surface energies exceed their liquids' measured surface tensions), were 1.3 J/m² too high on average, and their differences hardly beat predicting none (1.15 against 1.26 J/m²). The work functions of 41 faces, nearly all of elements, were 0.31 eV off, and 0.11 eV too low on average. Works between other compounds, and the distance, are unchecked. About a fifth of the library was added after this comparison: most of its magnets, ordered alloys and semimetals, every crystal of over 24 atoms, and those with Pr, Nd or a noble gas.", "properties": {"work of separation": {"bar": "missed, with an error in a change of 1.18 J/m², against a bar of 0.45 and 1.44 for predicting no change", "least_change_taken_as_resolved": "1.45 J/m²"}, "contact potential": {"bar": "missed, with an error in a change of 0.41 eV, against a bar of 0.30 and 0.82 for predicting no change", "least_change_taken_as_resolved": "0.45 eV"}}}, "warnings": ["Only those faces of Zr₅Te₆ that have small cells were tried, so it may have one of lower energy.", "Nothing tests how far the two crystals would react in time, or whether this interface could be grown. Other faces, endings or oxygen contents can give very different values."], "substrate": {"formula": "Nb2Se3", "space_group": "P2_1/m", "lattice_lengths_A": [6.554, 3.453, 9.237], "face": "(10-1)", "cells_in_the_ending": 1, "outer_planes_before_relaxing": "Se₂, NbSe at 0.6 Å, Nb₂ at 1.8 Å, NbSe at 3.1 Å", "on_the_relaxed_bare_face": "each element's outermost atom lies at a depth of 0.0 Å for Se and 1.0 Å for Nb", "bare_work_function_eV": 4.85}, "film": {"formula": "Zr5Te6", "space_group": "P-3m1", "lattice_lengths_A": [11.77, 11.77, 7.124], "face": "(11-20)", "cells_in_the_ending": 1, "outer_planes_before_relaxing": "Zr₃Te₄, Zr₂Te₂ at 0.4 Å, Zr at 0.8 Å, Zr₃ at 2.1 Å", "on_the_relaxed_bare_face": "each element's outermost atom lies at a depth of 0.0 Å for Te and 0.6 Å for Zr", "note": "The lattice lengths are the unstrained crystal's, and the bare levels the strained film's.", "bare_work_function_eV": 3.68}, "fit": "1 cell of Zr₅Te₆(11-20) on 4 of Nb₂Se₃(10-1), with [0001] along [010], in 137.6 Å² and 146 atoms; the film is strained by −2.2% and −3.1% in the plane and +3.4% along its normal", "values": {"work_of_separation_J_per_m2": 1.11, "shortest_distance_across_A": 2.71, "contact_potential_eV": -1.18}, "standard_errors": {}, "definitions": {"work_of_separation_J_per_m2": "The energy to part the interface into two relaxed slabs, with the film still strained.", "shortest_distance_across_A": "The shortest distance between an atom of the substrate and one of the film.", "contact_potential_eV": "The film's work function less the substrate's, on the bare faces that join."}, "search": ["the learned potential PET-MAD, with D3's dispersion, relaxed 32 placings of 2 pairs of endings, and has a work of separation of 1.10 J/m² for this one", "Nb₂Se₃ ends, before relaxing and in one cell of its face, in Se₂, NbSe at 0.6 Å, Nb₂ at 1.8 Å, NbSe at 3.1 Å", "Zr₅Te₆ ends, before relaxing and in one cell of its face, in Zr₃Te₄, Zr₂Te₂ at 0.4 Å, Zr at 0.8 Å, Zr₃ at 2.1 Å"], "other_endings": ["in the same DFT with Zr₅Te₆ ending in Zr₃Te₆, Zr₃Te₄ at 1.8 Å, Zr₂Te₂ at 2.0 Å, Zr at 2.4 Å, which ranks 0.64 J/m² behind: contact potential −0.51 eV and work of separation 0.48 J/m², with a bare work function of 4.35 eV for Zr₅Te₆ and Zr–Se nearest across (its joined cell's furthest atom, of Se, moved 0.39 Å)"], "bonding": "shortest distance across 2.71 Å (Zr–Se, the film's atom first); contacts within 1.17 times their covalent radii and 0.7 Å of both atoms' shortest: Zr–Se 9.4 per nm² at 2.71–2.89 Å, Te–Se 0.7 per nm² at 2.96 Å, Te–Nb 1.5 per nm² at 3.15–3.32 Å, Zr–Nb 2.9 per nm² at 3.17–3.26 Å", "structure": {"cell_A": [[6.906, 0.0, 0.0], [0.0, 19.928, 0.0], [0.0, 0.0, 35.84]], "symbols": "Se Se Se Nb Nb Nb Nb Se Se Se Se Se Se Nb Nb Nb Nb Se Se Se Se Se Se Nb Nb Nb Nb Se Se Se Se Se Se Nb Nb Nb Nb Se Se Se Se Se Se Nb Nb Nb Nb Se Se Se Se Se Se Nb Nb Nb Nb Se Se Se Se Se Se Nb Nb Nb Nb Se Se Se Se Se Se Nb Nb Nb Nb Se Se Se Zr Zr Zr Te Te Te Te Te Te Zr Zr Zr Te Te Te Te Te Te Zr Zr Zr Zr Zr Zr Te Te Te Te Te Te Zr Zr Zr Zr Zr Zr Te Te Te Te Te Te Zr Zr Zr Te Te Te Te Te Te Zr Zr Zr Zr Zr Zr Te Te Te Te Te Te Zr Zr Zr", "substrate_atoms": 80, "positions_from_the_learned_potential_A": [[0.87, 9.72, 6.92], [2.59, 6.45, 6.79], [0.87, 3.46, 7.29], [2.6, 1.62, 7.75], [2.59, 8.32, 8.5], [0.86, 5.9, 8.63], [0.87, 2.66, 9.8], [2.59, 0.77, 10.09], [0.87, 7.8, 10.3], [2.59, 4.66, 10.45], [0.87, 2.5, 12.72], [2.58, 9.3, 12.94], [0.84, 6.42, 13.09], [2.56, 4.53, 13.37], [2.88, 1.28, 14.45], [0.78, 8.74, 14.69], [0.84, 5.51, 15.46], [2.57, 3.68, 15.87], [0.87, 0.81, 15.89], [2.61, 7.39, 16.26], [0.87, 19.69, 6.92], [2.59, 16.41, 6.79], [0.87, 13.42, 7.29], [2.6, 11.59, 7.75], [2.59, 18.28, 8.5], [0.86, 15.87, 8.63], [0.87, 12.62, 9.8], [2.59, 10.73, 10.09], [0.87, 17.76, 10.3], [2.59, 14.63, 10.45], [0.87, 12.49, 12.69], [2.63, 19.32, 12.74], [0.89, 16.3, 13.15], [2.62, 14.45, 13.48], [2.34, 11.25, 14.52], [1.04, 18.68, 14.57], [0.87, 15.44, 15.59], [2.63, 13.61, 15.96], [0.83, 10.48, 16.6], [2.55, 17.44, 16.32], [4.32, 9.72, 6.92], [6.04, 6.45, 6.79], [4.32, 3.46, 7.29], [6.05, 1.62, 7.75], [6.04, 8.32, 8.5], [4.31, 5.9, 8.63], [4.32, 2.66, 9.8], [6.05, 0.77, 10.09], [4.32, 7.8, 10.3], [6.05, 4.66, 10.45], [4.31, 2.57, 12.62], [6.04, 9.34, 12.83], [4.32, 6.39, 13.07], [6.06, 4.51, 13.38], [5.78, 1.31, 14.42], [4.4, 8.72, 14.66], [4.3, 5.52, 15.44], [6.02, 3.65, 15.91], [4.39, 0.53, 16.51], [5.97, 7.36, 16.29], [4.32, 19.69, 6.92], [6.04, 16.41, 6.79], [4.32, 13.42, 7.29], [6.05, 11.59, 7.75], [6.04, 18.28, 8.5], [4.31, 15.87, 8.63], [4.32, 12.62, 9.8], [6.05, 10.73, 10.09], [4.32, 17.76, 10.3], [6.05, 14.63, 10.45], [4.31, 12.44, 12.78], [6.07, 19.26, 12.89], [4.31, 16.34, 13.16], [6.03, 14.47, 13.47], [6.27, 11.24, 14.49], [4.24, 18.72, 14.62], [4.36, 15.47, 15.58], [6.05, 13.58, 15.94], [4.31, 10.77, 16.13], [6.14, 17.47, 16.14], [5.97, 1.92, 28.33], [2.64, 15.26, 28.39], [2.37, 8.52, 28.38], [4.26, 19.64, 29.05], [0.77, 4.13, 29.05], [0.9, 17.41, 29.05], [4.13, 6.37, 29.05], [4.35, 13.01, 28.98], [0.67, 10.77, 28.98], [2.52, 11.89, 27.09], [5.88, 4.96, 27.04], [6.05, 18.82, 27.02], [3.84, 2.97, 26.87], [1.19, 0.88, 26.87], [4.72, 16.24, 26.89], [0.3, 7.53, 26.88], [4.37, 9.6, 26.88], [0.66, 14.18, 26.88], [2.42, 5.56, 26.88], [2.61, 18.21, 26.87], [5.96, 11.89, 26.65], [5.97, 1.92, 25.22], [2.42, 8.38, 25.09], [2.61, 15.4, 25.09], [0.74, 4.23, 24.81], [4.27, 19.55, 24.8], [0.64, 17.49, 24.77], [4.38, 6.29, 24.78], [0.99, 10.91, 24.73], [4.04, 12.87, 24.73], [5.95, 8.87, 24.58], [5.97, 14.91, 24.58], [2.51, 1.93, 24.38], [5.98, 11.93, 22.76], [2.57, 5.14, 22.72], [2.44, 18.57, 22.71], [3.92, 9.86, 22.89], [1.11, 14.03, 22.81], [0.67, 7.27, 22.93], [4.3, 16.37, 22.81], [4.61, 3.1, 22.79], [0.45, 0.74, 22.81], [2.54, 1.91, 21.13], [6.0, 14.89, 20.96], [5.93, 8.79, 21.14], [4.14, 12.82, 20.54], [0.84, 10.93, 20.57], [4.37, 6.2, 20.62], [0.48, 17.5, 20.81], [4.33, 19.56, 20.82], [0.86, 4.24, 20.48], [2.55, 15.48, 20.69], [2.51, 8.28, 21.01], [6.02, 1.92, 20.45], [5.92, 11.82, 18.29], [2.55, 18.22, 18.99], [2.56, 5.46, 18.21], [0.84, 14.3, 18.64], [4.17, 9.45, 18.94], [0.67, 7.62, 19.0], [4.49, 16.05, 18.65], [1.06, 0.73, 18.82], [4.1, 3.03, 18.78], [5.79, 18.74, 18.49], [6.01, 5.27, 18.2], [2.61, 11.85, 18.16]], "relaxed_positions_A": [[0.87, 9.72, 6.92], [2.59, 6.45, 6.79], [0.87, 3.46, 7.29], [2.6, 1.62, 7.75], [2.59, 8.32, 8.5], [0.86, 5.9, 8.63], [0.87, 2.66, 9.8], [2.59, 0.77, 10.09], [0.87, 7.8, 10.3], [2.59, 4.66, 10.45], [0.86, 2.5, 12.76], [2.55, 9.31, 12.93], [0.84, 6.41, 13.11], [2.56, 4.53, 13.39], [2.88, 1.27, 14.46], [0.83, 8.74, 14.72], [0.83, 5.51, 15.5], [2.58, 3.67, 15.9], [0.9, 0.79, 15.96], [2.59, 7.39, 16.32], [0.87, 19.69, 6.92], [2.59, 16.41, 6.79], [0.87, 13.42, 7.29], [2.6, 11.59, 7.75], [2.59, 18.28, 8.5], [0.86, 15.87, 8.63], [0.87, 12.62, 9.8], [2.59, 10.73, 10.09], [0.87, 17.76, 10.3], [2.59, 14.63, 10.45], [0.87, 12.47, 12.79], [2.67, 19.32, 12.78], [0.9, 16.29, 13.21], [2.63, 14.43, 13.54], [2.38, 11.21, 14.61], [1.04, 18.67, 14.56], [0.9, 15.42, 15.64], [2.63, 13.6, 16.04], [0.83, 10.44, 16.67], [2.56, 17.45, 16.34], [4.32, 9.72, 6.92], [6.04, 6.45, 6.79], [4.32, 3.46, 7.29], [6.05, 1.62, 7.75], [6.04, 8.32, 8.5], [4.31, 5.9, 8.63], [4.32, 2.66, 9.8], [6.05, 0.77, 10.09], [4.32, 7.8, 10.3], [6.05, 4.66, 10.45], [4.31, 2.57, 12.66], [6.04, 9.32, 12.91], [4.3, 6.41, 13.08], [6.04, 4.52, 13.4], [5.8, 1.34, 14.46], [4.3, 8.73, 14.67], [4.27, 5.56, 15.47], [5.98, 3.68, 15.92], [4.41, 0.52, 16.54], [5.96, 7.36, 16.3], [4.32, 19.69, 6.92], [6.04, 16.41, 6.79], [4.32, 13.42, 7.29], [6.05, 11.59, 7.75], [6.04, 18.28, 8.5], [4.31, 15.87, 8.63], [4.32, 12.62, 9.8], [6.05, 10.73, 10.09], [4.32, 17.76, 10.3], [6.05, 14.63, 10.45], [4.33, 12.44, 12.85], [6.06, 19.29, 12.89], [4.32, 16.33, 13.24], [6.04, 14.45, 13.52], [6.22, 11.21, 14.58], [4.28, 18.7, 14.66], [4.35, 15.46, 15.64], [6.07, 13.59, 16.01], [4.31, 10.75, 16.24], [6.17, 17.46, 16.18], [5.96, 1.89, 28.42], [2.64, 15.23, 28.48], [2.36, 8.5, 28.47], [4.25, 19.61, 29.14], [0.76, 4.1, 29.14], [0.89, 17.39, 29.14], [4.12, 6.34, 29.14], [4.35, 12.99, 29.07], [0.66, 10.74, 29.08], [2.51, 11.87, 27.18], [5.87, 4.93, 27.13], [6.04, 18.79, 27.12], [3.83, 2.95, 26.96], [1.18, 0.85, 26.96], [4.71, 16.22, 26.98], [0.29, 7.51, 26.97], [4.36, 9.57, 26.97], [0.65, 14.15, 26.97], [2.41, 5.53, 26.97], [2.6, 18.19, 26.96], [5.95, 11.86, 26.74], [5.96, 1.89, 25.31], [2.41, 8.35, 25.18], [2.6, 15.37, 25.18], [0.73, 4.2, 24.9], [4.27, 19.52, 24.89], [0.63, 17.46, 24.86], [4.37, 6.26, 24.87], [0.98, 10.88, 24.82], [4.03, 12.84, 24.82], [5.94, 8.84, 24.67], [5.96, 14.89, 24.68], [2.5, 1.9, 24.47], [5.96, 11.86, 22.9], [2.54, 5.12, 22.85], [2.44, 18.55, 22.78], [3.88, 9.81, 22.98], [1.11, 14.0, 22.9], [0.68, 7.29, 23.0], [4.31, 16.32, 22.9], [4.6, 3.08, 22.9], [0.44, 0.75, 22.86], [2.55, 1.9, 21.21], [5.99, 14.85, 21.07], [5.94, 8.82, 21.26], [4.15, 12.8, 20.63], [0.83, 10.94, 20.65], [4.32, 6.21, 20.69], [0.48, 17.49, 20.87], [4.34, 19.55, 20.93], [0.86, 4.22, 20.55], [2.57, 15.48, 20.78], [2.45, 8.32, 20.99], [5.97, 1.93, 20.53], [5.96, 11.85, 18.26], [2.56, 18.24, 19.07], [2.49, 5.41, 18.2], [0.86, 14.25, 18.75], [4.23, 9.46, 19.01], [0.64, 7.57, 19.06], [4.5, 16.06, 18.73], [0.98, 0.72, 18.91], [4.07, 3.04, 18.85], [5.63, 18.79, 18.48], [5.96, 5.29, 18.18], [2.6, 11.82, 18.2]], "largest_force_eV_per_A": 0.069}, "run_times": ["structure search with the learned potential PET-MAD and D3 (146 atoms): 326 s on 16 vCPUs (AMD EPYC).", "r²SCAN+rVV10 relaxation of a slab in our DFT code, 5 runs (66 to 146 atoms): 86 to 813 s each on 16 vCPUs (AMD EPYC).", "r²SCAN+rVV10 single point of a slab in our DFT code, 5 runs (66 to 146 atoms): 78 to 393 s each on 16 vCPUs (AMD EPYC)."]}